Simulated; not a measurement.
{"formula": "TlCdMnCl5", "space_group": "C2/c", "property": "relaxed structure and formation energy", "method": {"name": "r²SCAN+U+rVV10 (U = 1.7 eV on Mn)", "program": "our DFT code", "known_error": "On oxides and halides with a U in our tests, it missed measured formation enthalpies by 0.03 eV per atom and volumes by 2% on average. Its competing phases and elements may have used any of our builds. Put on one zero, their energies agreed within 0.13 meV per atom in nine of ten, but about one magnetic run in fifty ended in another state."}, "notes": ["A learned potential took the relaxation's first steps, and DFT finished it. No distortion of lower symmetry was looked for, except any that an order of spins or orbitals brings, so the crystal may be unstable against one.", "The values with spin–orbit coupling rest on a further run, with no atom moved and the spins started along c. All the others leave it out. In our tests on six compounds, our DFT code and VASP differed by 0.01 eV per atom on average in the coupling's effect on the formation energy.", "The hull is built from a list of measured and predicted phases of these elements, in the same method. Most of those were relaxed by a learned potential and then loosely by DFT, which in a few left the potential's cell as it was.", "The energies of the metals with a U, and of O₂, F₂ and Cl₂, each have a shift that is fitted to measured formation enthalpies.", "A label such as Cl1 counts that element's sites, in the structure's order.", "The formation energy is relative to hcp Tl, hcp Cd, Mn's fitted energy and Cl₂'s fitted energy.", "Our list of phases has no other structure of this formula, so none was compared.", "Its gap is called direct or indirect in the zone of the magnetic cell, which is twice as large as the crystal's primitive cell and folds its bands.", "In our tests on five chlorides and bromides, the gap in r²SCAN with a U was up to 1.5 eV too narrow.", "r²SCAN+U+rVV10 can choose the wrong magnetic order, or give one to a crystal that really has none."], "values": {"formation_energy_eV_per_atom": -1.373, "energy_above_hull_meV_per_atom": 61, "band_gap_eV": 3.89, "gap_is_direct": false, "least_direct_gap_eV": 4.02, "density_g_per_cm3": 4.13, "volume_Å3_per_atom": 27.56, "magnetic_order": "antiferromagnetic", "kind_of_order_is_decided_in_this_method": true, "net_moment_μB_per_formula_unit": 0.0, "formation_energy_with_spin_orbit_eV_per_atom": -1.348, "band_gap_with_spin_orbit_eV": 3.88, "dimensions_of_bonding": 3, "is_polar": false, "nearest_neighbours_Å": {"Mn–Cl": 2.36, "Cd–Cl": 2.52, "Tl–Cl": 3.11}, "neighbours": {"Tl": "7 Cl at 3.11 to 3.54 Å [2 more Cl at 3.78 Å]", "Cd": "6 Cl (2 at 2.52, 2 at 2.67 and 2 at 2.71 Å) [CdCl₆ octahedron, angles 82 to 98°]", "Mn": "4 Cl (2 at 2.36 and 2 at 2.38 Å) [MnCl₄ tetrahedron, angles 101 to 116°]", "Cl1": "2 Cd at 2.52 Å (133° apart) and 1 Tl at 3.11 Å", "Cl2": "1 Mn at 2.36 Å, 1 Cd at 2.67 Å (Mn–Cl–Cd 123°) and 2 Tl at 3.13 and 3.54 Å", "Cl3": "1 Mn at 2.38 Å, 1 Cd at 2.71 Å (Mn–Cl–Cd 131°) and 1 Tl at 3.31 Å"}, "shortest_distances_of_other_pairs_Å": {"Tl–Mn": 3.96}, "lowest_mixture_of_other_formulas": [{"formula": "TlCdCl3", "space_group": "Pnma", "share_of_atoms": 0.625, "formation_energy_eV_per_atom": -1.313, "structure_is_from": "the Materials Project"}, {"formula": "MnCl2", "space_group": "R-3m", "share_of_atoms": 0.375, "formation_energy_eV_per_atom": -1.635, "structure_is_from": "the Materials Project"}], "energy_above_that_mixture_meV_per_atom": 61}, "structure": {"cell": {"a": 8.628, "b": 11.829, "c": 9.249, "beta": 110.88}, "sites": [["Tl", "4e", 0, 0.3471, 0.25], ["Cd", "4a", 0, 0, 0], ["Mn", "4e", 0, 0.6816, 0.25], ["Cl", "4e", 0, 0.0841, 0.25], ["Cl", "8f", 0.1198, 0.2035, 0.6088], ["Cl", "8f", 0.1866, 0.4295, 0.9525]], "relaxed_in": "r²SCAN+U+rVV10 (U = 1.7 eV on Mn)", "before_relaxation": {"source": "a calculated one from the Alexandria database", "space_group": "C2/c", "cell": {"a": 8.918, "b": 12.091, "c": 9.54, "beta": 112.71}, "sites": [["Tl", "4e", 0, 0.3417, 0.25], ["Cd", "4a", 0, 0, 0], ["Mn", "4e", 0, 0.6851, 0.25], ["Cl", "4e", 0, 0.0792, 0.25], ["Cl", "8f", 0.1114, 0.2042, 0.6105], ["Cl", "8f", 0.1849, 0.4323, 0.9346]]}}, "notes_on_the_results": {"notes": ["The lowest orders that were compared lie within 1 meV per magnetic atom of each other, so in this method the crystal would order only below about 10 K, if at all, unless other pairs of spins couple more strongly.", "Through its 7 Cl, Tl shares edges with 2 Tl, 4 Cd and 1 Mn, and corners with 4 Mn. Through its 6 Cl, Cd shares edges with 4 Tl, and corners with 2 Cd (Cd–Cl–Cd 133°) and 4 Mn. Through its 4 Cl, Mn shares an edge with 1 Tl, and corners with 4 Tl and 4 Cd.", "Occupations of the d shells' natural orbitals, out of 1 for each spin, with U = 1.7 eV on Mn: Mn, majority 1.00 × 3, 0.99 × 2 and minority 0.08, 0.07, 0.06, 0.04, 0.03."]}, "run_times": {"relaxation_and_ground_state": ["The learned potential PET-OMat, first guess at the structure, which DFT may not use (16 atoms): 11 s on 4 vCPUs (AMD EPYC).", "Our DFT code, r²SCAN+U+rVV10 single point, 11 runs (spin-polarised): from 5 s (16 atoms, 24 k-points, light settings) to 26 s (32 atoms, 12 k-points, light settings) on 16 vCPUs (Intel Xeon), summing to 3.1 min.", "Our DFT code, r²SCAN+U+rVV10 single point, 4 runs (16 atoms, spin-polarised, light settings): from 15 s (18 k-points) to 41 s (16 k-points) on 4 vCPUs (Intel Xeon), summing to 92 s.", "Our DFT code, r²SCAN+U+rVV10 relaxation, 4 runs (spin-polarised): from 29 s (16 atoms, 3×3×3 k-mesh, 7 steps) to 43 s (32 atoms, 48 k-points, 2 steps) on 16 vCPUs (Intel Xeon), summing to 2.4 min.", "Our DFT code, r²SCAN+U+rVV10 single point with band energies, 3 runs (32 atoms, spin-polarised): from 44 s (8 k-points, bands at 11 k-points) to 2.1 min (48 k-points, bands at 55 k-points) on 16 vCPUs (Intel Xeon), summing to 3.8 min.", "Our DFT code, r²SCAN+U+rVV10+SOC single point with band energies (32 atoms, 8 k-points, bands at 11 k-points): 2.8 min on 16 vCPUs (Intel Xeon).", "Together these used 3.4 vCPU-hours."]}}